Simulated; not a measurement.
{"formula": "Ag2GeS3", "space_group": "Imm2", "property": "lattice thermal conductivity", "of": {"temperature_K": 600}, "method": {"name": "the phonons' Boltzmann equation with three-phonon, four-phonon and isotope scattering, and wave-like tunnelling between branches, on forces from r²SCAN", "program": "The DFT code, phono3py 4.13 and FourPhonon 1.3, with our own scripts for the force constants", "known_error": "In our tests near 300 K, some in PBEsol, crystals that were too anharmonic for this method or had imaginary modes came out at 0.3 to 4 times the measured value."}, "notes": ["The crystal is taken as perfectly ordered, and any mixing of its elements on one kind of site, as in a solid solution, would usually lower the conductivity, and greatly if their masses differ widely.", "An element's sites are numbered in the order in which the structure lists them.", "Wavevectors q are in the reciprocal axes of the conventional cell. After ≡ comes the shortest equivalent one.", "The remaining notes are on the crystal's structure and ground state.", "r²SCAN puts Cu's and Ag's filled d levels too high, so such a compound's gap is typically 0.6 to 1.1 eV too narrow, and can close."], "caution": "Some of these results are doubtful; see the notes after them.", "values": {"conductivity_W_per_m_K": null}, "structure": {"cell": {"a": 3.761, "b": 11.754, "c": 6.039}, "sites": [["Ag", "4d", 0, 0.342, 0], ["Ge", "2a", 0, 0, 0.028], ["S", "2b", 0, 0.5, 0.2902], ["S", "4d", 0, 0.1575, 0.2161]], "relaxed_in": "r²SCAN", "starting_structure": "a calculated one from the Alexandria database"}, "ground_state": {"method": "r²SCAN", "program": "dft", "energy_above_hull_meV_per_atom": 28, "magnetic_order": "none"}, "notes_on_the_results": {"notes": ["The conductivity isn't settled, since in displacements as large as thermal motion's at 600 K the cubic forces are 32.4% of the harmonic ones, and we trust force constants of the lattice at rest only up to 30%. The fitted force constants give no imaginary phonon.", "Its phonons' widths are on average 30.7% of their frequencies, counting none as over 100%, where we trust this perturbation theory only up to 8%. Without four-phonon scattering, whose calculated rates are unsure once they are so high, the mean width would be 15.6%. The solution itself came to 0.39 W/(m K), as a mean over directions. That and the figures below may be far off, and count as no values. In our tests, crystals that were too anharmonic mostly came out at 0.4 to 0.9 times their measured conductivities, but CuI at 4 times. The force constants were fitted to the forces in 244 randomly displaced supercells, without the long-range forces of Born charges, for which the crystal's gap in r²SCAN is too narrow.", "By direction, the solution came to 0.51 W/(m K) along a, 0.33 along b and 0.32 along c.", "The heat capacity is 1.82 MJ/(m³ K). In displacements as large as classical thermal motion's, the cubic forces are 32% of the harmonic ones. The strongest bonds set that figure, which says little of a loosely held atom. Over all the modes, most of which carry little heat, the phonons' widths are on average 30.7% of their frequencies, and would be 15.6% without four-phonon scattering. Four-phonon collisions make 45% of the scattering of those that carry the heat.", "Half of the heat is carried by phonons below 93 cm⁻¹, and nine tenths below 236, in a spectrum that reaches 439 and whose widest gap runs from 320 to 376. Half is carried by free paths of over 0.60 nm, in modes that hold 3.0% of the heat capacity. Half is carried by phonons that are faster than 1.9 km/s, and half by those that live longer than 0.36 ps. These medians follow whichever modes still carry the heat, so more scattering can raise them.", "By frequency, in steps of 50 cm⁻¹ from zero, the shares of the heat are 38, 16, 20, 8, 11 and 3%, with 4% above 300. By branch, counted from the lowest at each wavevector, the first 6 carry 10, 15, 6, 7, 1 and 3%, and the other 12 together 57%.", "These are the 8 modes with the largest shares of the heat on this mesh of 2,090 wavevectors, each with its number of equivalent wavevectors, its frequency, speed and lifetime, and their joint share: branch 2 at q = (1/19, 0, 0), ×2, 10 cm⁻¹, 2.3 km/s, 17 ps, 3.3%; branch 2 at q = (0, 1/5, 0), ×2, 12 cm⁻¹, 2.0 km/s, 11 ps, 2.1%; branch 1 at q = (0, 0, 1/11), ×2, 10 cm⁻¹, 1.9 km/s, 15 ps, 2.1%; branch 4 at q = (1/19, 0, 1/11), ×4, 28 cm⁻¹, 3.6 km/s, 1.6 ps, 1.4%; branch 2 at q = (1/19, 1/5, 1/11), ×8, 16 cm⁻¹, 1.6 km/s, 4.2 ps, 1.3%; branch 4 at q = (0, 1/5, 1/11), ×4, 31 cm⁻¹, 3.6 km/s, 1.2 ps, 1.2%; branch 2 at q = (1/19, 0, 1/11), ×4, 11 cm⁻¹, 1.5 km/s, 6.5 ps, 1.0%; branch 1 at q = (1/19, 1/5, 1/11), ×8, 11 cm⁻¹, 1.6 km/s, 3.1 ps, 1.0%. The modes nearest Γ also stand for the longer waves that the mesh misses, so their shares, and those of the lowest frequencies, depend on the mesh. The four-phonon rates are sampled at random, so the lifetime and share of a mode that is scattered mostly that way can be far off.", "It would be 45% higher without four-phonon scattering, the same with one isotope of each element, and the same by relaxation times, which treat every collision as resisting the flow. Tunnelling between modes gives 65% of it, or 0.25 W/(m K), which is left out of the shares of the heat above. Our own correction for the longest sound waves, which phono3py's mesh samples poorly, gives 2% of the conductivity. In grains of 100 nm, whose walls scatter every phonon, it is 0.38 W/(m K), or 97% as much. That includes 0.25 W/(m K) of tunnelling, which was calculated again with the walls' scattering added to the modes' widths. Of the heat in those grains, tunnelling aside, half is carried below 97 cm⁻¹ and nine tenths below 236, and the lowest three branches carry 29%. With tunnelling, the conductivity within such a grain is 0.50 W/(m K) along a, 0.33 along b and 0.32 along c. Tunnelling isn't calculated again for the mean values without four-phonon scattering and with one isotope of each element, but is held at 0.25 W/(m K).", "By the fitted force constants, the lowest optical mode at Γ is 23 cm⁻¹, moving the atoms mostly along a, with 88% of its kinetic energy on Ag and 12% on S (12% on S2); and the lowest mode of the waves that double the cell, at the zone-boundary point q = (0, 0, 1) ≡ (0, 1, 0), is 10 cm⁻¹, moving the atoms mostly along a, with 75% of its kinetic energy on Ag and 18% on S (14% on S2). Under 40 cm⁻¹ the fit can be off by tens of cm⁻¹, and can hide a weak instability. A mode can be low because its atoms are heavy, so these shares needn't show which atom is held most loosely.", "At 600 K its phonons are strongly damped. Heat then also shifts their frequencies, which is left out, and can change the value by a third or more.", "In its harmonic spectrum, by frozen waves, a mode at Γ or on the zone's boundary is too soft, beside the calculation's noise, to be sure of its frequency or that it's real.", "The remaining notes are on the crystal's structure and ground state.", "The crystal lies 28 meV per atom above another structure of this formula, one from our own calculations in space group Cc.", "Another structure of this formula, one from the Materials Project in space group Cmc2_1, lies 22 meV per atom below the crystal."]}, "run_times": {"this_property": ["Drawing of randomly displaced supercells: 1 s on 4 vCPUs (AMD EPYC).", "r²SCAN single point, 234 runs: from 4 s (18 atoms, 48 k-points) to 27 s (24 atoms, 56 k-points) on 16 vCPUs, summing to 54 min.", "r²SCAN single point, 14 runs (18 atoms, 36 k-points): 16 to 29 s each on 4 vCPUs (AMD EPYC), summing to 5.4 min.", "phono3py and FourPhonon, phonon Boltzmann transport with three-phonon scattering and randomly sampled four-phonon processes, after a fit of force constants to given forces (6 atoms, 2,090 three-phonon q-points): 4.5 min on 16 vCPUs (AMD EPYC).", "Together these used 16 vCPU-hours."]}}